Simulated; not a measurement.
{"formula": "AlAs", "space_group": "F-43m", "property": "the elastic constants, and the bulk, shear and Young's moduli", "method": {"name": "small strains, starting from the crystal as relaxed in BLYP", "program": "our DFT code", "run_in": "BLYP", "as_run": ["Our DFT code strained the relaxed crystal, in BLYP."], "in_general": "The cell is strained slightly along each independent direction, its atoms are relaxed, and the elastic constants are read from the stresses, in the ground state's own method and magnetic order. The moduli are Hill's means for a dense polycrystal at 0 K. They say how a perfect crystal gives at first, and nothing of when it yields or breaks. Our DFT code, VASP or ABINIT gives the forces and stresses, and our own scripts fit the constants to them. Outside our DFT code they also relax the atoms, and they correct VASP's stress for its cutoff."}, "notes": ["Our DFT code strained the relaxed crystal, in BLYP."], "values": {"bulk_modulus_in_GPa": 60, "shear_modulus_in_GPa": 41, "Young's_modulus_in_GPa": 101}, "structure": {"cell": {"a": 5.796}, "sites": [["Al", "4a", 0, 0, 0], ["As", "4c", 0.25, 0.25, 0.25]], "relaxed_in": "BLYP", "starting_structure": "a measured one from the Crystallography Open Database"}, "notes_on_the_results": {"notes": ["Elastic constants in GPa (atoms relaxed under strains of about 1%): C₁₁ = 98.9, C₁₂ = 40.1, C₄₄ = 52.1.", "A polycrystal, by Hill's mean: bulk modulus 59.7 GPa, shear modulus 41.4 GPa, Young's modulus 101 GPa, Poisson's ratio 0.22."]}, "run_times": {"this_calculation": ["Our DFT code, BLYP relaxation in a fixed cell for the elastic constants, 2 runs (2 atoms, 7×7×7 k-mesh, 3 steps): 3 s each on 4 vCPUs (Intel Xeon)."]}}